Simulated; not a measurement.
{"formula": "Sn7GeO16", "space_group": "Immm", "property": "core-level shift in X-ray photoemission", "of": {"line": "Sn 3d", "reference": "white tin, in space group 141"}, "method": {"name": "r²SCAN without spin–orbit coupling, with a core electron taken out of one atom in a supercell of 96 atoms, and the valence electrons relaxed (ΔSCF). Our own script subtracts the reference crystal's result", "program": "VASP 6.6.1, with our DFT code and pydefect 0.10.1 for a charged supercell's images", "known_error": "In our tests on 16 lines of oxides with a gap, 11 shifts were 0.4 to 1.5 eV above the measured ones, by 1.1 on average, and the others, which were Ti's and those of the narrow-gap Bi₂O₂Se, were up to 0.8 below them."}, "notes": ["The hole leaves the supercell charged. The screening part includes a correction of +0.46 eV for its periodic images, with the electrons' permittivity of 4.0 to 4.4 that our DFT code gives in r²SCAN.", "Counted from the valence band's top, as the known error's measurements of such crystals are too, a shift tells as much of that top as of the atom's charge. Counted from the Fermi level, as most spectra are, the line would lie higher by up to that top's real distance from the conduction band. The top is r²SCAN's, whose error differs between kinds of state, so a small shift between two crystals with unlike tops may be the functional's.", "The sites of Sn are numbered as the structure lists them, and a value without a site is the mean over its atoms.", "A positive shift is a higher binding energy than the reference's. The initial-state part is from the level's depth in the ground state, and the screening part is positive where the hole is screened less well than in the reference. Satellites, vibrations and surfaces are left out.", "The level's depth is from the crystal's own cell, and the screening part from two runs of the supercell with the same settings, with the hole and without. There the hole's atom is a species of its own, and the others may have softer PAW files.", "The reference was calculated at its measured structure.", "The remaining notes are on the crystal's structure and ground state.", "The gap of an oxide of Zn, Cd, In or tetravalent Sn in r²SCAN is often half the real one."], "values": {"binding_energy_from_the_valence_band_top_eV": 484.72, "binding_energy_shift_eV": -0.18, "initial_state_part_eV": -2.02, "screening_part_eV": 1.84, "binding_energy_from_the_valence_band_top_by_site_eV": {"Sn1": 484.65, "Sn2": 484.75, "Sn3": 484.77, "Sn4": 484.67}, "binding_energy_shift_by_site_eV": {"Sn1": -0.25, "Sn2": -0.15, "Sn3": -0.13, "Sn4": -0.23}, "initial_state_part_by_site_eV": {"Sn1": -2.11, "Sn2": -1.99, "Sn3": -1.97, "Sn4": -2.06}, "screening_part_by_site_eV": {"Sn1": 1.86, "Sn2": 1.83, "Sn3": 1.84, "Sn4": 1.83}, "counted_from": "the valence band's top", "reference_counted_from": "the Fermi level"}, "structure": {"cell": {"a": 6.671, "b": 6.682, "c": 12.634}, "sites": [["Sn", "2a", 0, 0, 0], ["Sn", "4i", 0, 0, 0.2544], ["Sn", "4j", 0.5, 0, 0.1233], ["Sn", "4j", 0.5, 0, 0.3765], ["Ge", "2c", 0.5, 0.5, 0], ["O", "4e", 0.3035, 0, 0], ["O", "4f", 0.2051, 0.5, 0], ["O", "8l", 0, 0.1872, 0.3849], ["O", "8l", 0, 0.1944, 0.1268], ["O", "8m", 0.3064, 0, 0.2491]], "relaxed_in": "r²SCAN", "starting_structure": "an ordered model of a disordered alloy, made by putting other elements into a structure from the Materials Project or the Crystallography Open Database and relaxing it with the learned potential PET-OMat"}, "ground_state": {"method": "r²SCAN", "program": "our DFT code", "energy_above_hull_meV_per_atom": 20, "magnetic_order": "none"}, "run_times": {"this_property": ["Our DFT code, r²SCAN DFPT permittivity and Born charges with their ground state (24 atoms, 72 k-points, further k-points of its own for the field's response): 77 s on 16 vCPUs (AMD EPYC).", "pydefect, image-charge correction: 2 s on 4 vCPUs (Intel Xeon).", "Its runs, timed or not, include those on its reference."]}}